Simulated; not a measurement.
{"formula": "Ca2MgGa4Al3", "space_group": "P-4m2", "property": "optical response and colour of a metal", "method": {"name": "r²SCAN", "program": "dft", "known_error": "In our tests on 21 metals, its reflectance near 633 nm missed the measured one by 4 percentage points in the median, but by 19 to 28 in copper, TiN and AuAl₂, and in an earlier test by 38 in VN."}, "notes": ["The spectrum is that of independent particles, without local fields or spin–orbit coupling. The free electrons' damping isn't calculated, but taken as 0.1 eV. The transitions between bands are smeared by 0.1 eV, and their lifetimes, which would smooth peaks and dips, are left out.", "A reflectance is a flat surface's at normal incidence, and the colour is that of its mirror reflection in daylight. They and ε are means over polarisations. The film is free-standing and has that mean ε, and the sunlight is AM1.5G. The sphere is far smaller than the wavelength, and a value for a range is a mean over photon energy. The dip is the lowest clear local minimum from 390 to 750 nm, and its place is only rough.", "The lowest plasmon is taken as the first energy at which ε₁ rises through zero with an ε₂ under 2, or under 5 if that zero is sharp. The strongest peak of energy loss can lie far higher. Over 8 eV ε₁ often grazes zero, so the plasmon can be many eV wide, and another zero could have counted. Its energy hasn't been tested against measurement."], "values": {"unscreened_plasma_energy_of_free_electrons_eV": 4.46, "least_unscreened_plasma_energy_over_polarisations_eV": 2.15, "polarisation_of_plasmon_and_onset": "across c", "lowest_plasmon_eV": 13.25, "interband_onset_eV": null, "reflectance_percent": {"450 nm": 60, "550 nm": 63, "633 nm": 55, "650 nm": 53}, "permittivity_at_633_nm": {"ε1": 11, "ε2": 28}, "dip_in_reflectance": {"wavelength_nm": 680, "reflectance_percent": 52}, "interband_ε2": {"0.5 eV": 28, "0.75 eV": 21, "1 eV": 13, "1.25 eV": 20, "1.5 eV": 26, "2 eV": 30, "3 eV": 26, "5 eV": 5.1}, "colour_CIELAB": {"L*": 82, "a*": -3, "b*": 0, "C*": 3}, "sunlight_absorbed_by_an_opaque_piece_percent": 40, "daylight_through_a_10_nm_film_percent": 13, "width_of_hyperbolic_range_eV": 0.24, "absorption_of_a_small_sphere_in_water_um2_per_um3": {"400 to 700 nm": 9.4, "700 to 1350 nm": 5.2}, "mean_interband_ε2_from_800_to_2500_nm": 21}, "structure": {"cell": {"a": 4.318, "c": 11.052}, "sites": [["Ca", "2g", 0, 0.5, 0.2599], ["Mg", "1a", 0, 0, 0], ["Ga", "1c", 0.5, 0.5, 0.5], ["Ga", "1d", 0, 0, 0.5], ["Ga", "2g", 0, 0.5, 0.8572], ["Al", "1b", 0.5, 0.5, 0], ["Al", "2g", 0, 0.5, 0.6329]], "relaxed_in": "r²SCAN", "starting_structure": "a calculated one from the Alexandria database"}, "ground_state": {"method": "r²SCAN", "program": "dft", "energy_above_hull_meV_per_atom": 35, "magnetic_order": "none"}, "notes_on_the_results": {"notes": ["The free electrons' plasma energy is 4.46 eV (5.2 across c and 2.2 along c). The plasmon is given for light polarised across c, where the crystal conducts best. That polarisation's ε₁ first rises through zero at 1.31 eV, but with an ε₂ of 18 that is too damped to count as a plasmon. The lowest zero that is sharp, or has little loss, is the plasmon at 13.25 eV.", "Up to 8 eV, the mean ε₂ of the transitions between bands has a local peak of 36 at 2.2 eV. For light polarised across c, the ε₂ of the transitions between bands is already over 1 at 0.3 eV, the lowest energy that is looked at, so no onset is given. A clear window, in which it stays under 1 just above the plasmon, is looked for only where the plasmon lies under 5 eV.", "At 633 nm, by axis, ε is 13 + 23i across c and 6.6 + 39i along c. Depending on the polarisation, it reflects 51% across c and 62% along c, a contrast of 11 points.", "Between 0.5 and 5 eV, a small sphere of it in water absorbs with its most prominent peak at 1.76 eV, where its cross-section for each volume is 6.7 μm² per μm³ and ε is 5.9 + 19i for the polarisation that absorbs most. By 5 eV that cross-section has risen further, to 80. The sphere's plasmon needs ε₁ near −3.5 and a small ε₂.", "From 0.74 eV to 0.98 eV the crystal is hyperbolic: ε₁ is negative for one polarisation and positive for another, and in both larger in size than ε₂. The loss matters least at 0.81 eV, where ε is −36 + 25i across c and 19 + 13i along c. Its lower end is set by the positive ε₁, and just beyond it ε is 15 + 15i along c. Its upper end is set by the negative ε₁, and just beyond it ε is −16 + 17i across c."]}, "run_times": {"this_property": ["r²SCAN single point with independent-particle optics (10 atoms, 294 k-points, 147-point k-mesh for the optics, 116 bands, k·p interpolation between the k-points): 90 s on 4 vCPUs (AMD EPYC)."]}}